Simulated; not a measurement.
{"formula": "Fe2Nb2O7", "space_group": "C2/m", "property": "magnetic ordering temperature, exchange couplings and magnons", "method": {"name": "r²SCAN+U (U = 2.5 eV on Fe) fit to collinear orders' energies, with a classical Monte Carlo", "program": "The DFT code and UppASD 6.0.2", "known_error": "On oxides and fluorides with a U it was mostly too low, and came within a quarter of the measured ordering temperature for 7 of 9 in our first test but only 1 of 11 in a second, where it gave 0.1 to 2 times the measured one, and it was far too high for a ferromagnetic iodide."}, "notes": ["The couplings are from the energies of collinear orders, with the relaxed crystal held. 19 runs were made, in cells of up to 22 atoms. The k-meshes have 32 to 64 points.", "The Curie–Weiss temperature is much rougher than an ordering temperature, and can have the wrong sign where couplings compete.", "With the same couplings, quantum spins S would have mean-field and Curie–Weiss temperatures (S + 1)/S times as large as these classical ones.", "With a U the couplings and magnons may still be too strong. Classical spins order too low, which can hide that in the temperature.", "The remaining notes are on the crystal's structure and ground state.", "In our tests on oxides, the gap in r²SCAN with a U missed measured ones by 0.5 eV on average, and was about as often too wide as too narrow.", "r²SCAN+U can choose the wrong magnetic order, or give one to a crystal that really has none."], "caution": "Some of these results are doubtful; see the notes after them.", "structure": {"cell": {"a": 6.61, "b": 8.908, "c": 5.254, "beta": 100.19}, "sites": [["Fe", "4g", 0, 0.3086, 0], ["Nb", "4i", 0.2572, 0, 0.3918], ["O", "2c", 0, 0, 0.5], ["O", "4i", 0.4336, 0, 0.7234], ["O", "8j", 0.2322, 0.1737, 0.1992]], "relaxed_in": "r²SCAN+U (U = 2.5 eV on Fe)", "starting_structure": "a calculated one from the Open Quantum Materials Database"}, "values": {"neel_temperature_K": null}, "ground_state": {"method": "r²SCAN+U", "program": "dft", "energy_above_hull_meV_per_atom": 62, "magnetic_order": "antiferromagnetic"}, "notes_on_the_results": {"notes": ["The fit is too poor for any of the figures below to be given as a value. Such a misfit comes from couplings of more than two spins, from orbitals that are filled differently in different orders, or from longer couplings than could be fitted.", "They are fitted to E = −Σ J e·e over pairs of unit vectors, so a positive J favours parallel spins. There are 7 couplings, out to 6.3 Å, which take in those of longer bonds. Of the couplings, 3 are too small to tell from none, and taken as none. The fit misses the energies by 0.25 meV per spin, where those energies span 3.6 meV per spin. The spins are Fe 4.0 μB, by the orders' net moments.", "The chief couplings in meV, each with the first atom's number of such neighbours and how their spins lie: Fe–Fe +0.88 (1 at 3.41 Å, parallel), −1.27 (2 at 3.47 Å, opposed), −0.38 (1 at 5.50 Å, parallel), −0.17 (4 at 5.55 Å, opposed).", "All of one atom's couplings add up to: Fe +3.71 meV. In such a sum each counts as positive where it favours this order. In the model, parallel spins lie 3.2 meV per spin above this order, with the structure held.", "In the model this order is stable against every small turn, so no spiral, canting or other order lies lower.", "In a classical Monte Carlo (UppASD) it orders at 4.9 K, against 14 K in mean field. In one direction its order has next to no stiffness, since its layers or chains are hardly coupled or since couplings cancel, and a lone layer or chain of such spins never quite orders. So the Monte Carlo's figure is only an estimate: the temperature at which the order spreads across the finite sample that was simulated, or across one of its layers. Whether and where the real crystal orders would depend on its anisotropy and on quantum fluctuations, which are left out. The Curie–Weiss temperature is −10 K for these classical spins.", "Magnons, by UppASD's linear spin-wave theory without anisotropy: their band is 2.5 meV wide, and long waves travel at 0.80 km/s in the fastest direction. The long waves' speed in the slowest direction couldn't be settled.", "The remaining notes are on the crystal's structure and ground state.", "The lowest calculated mixture of competing phases rests on the fitted energy of Fe, with which that metal's compounds are usually off by 0.1 eV for each of its atoms, and seldom by over 0.3. Alloys and other metal-rich compounds of Fe are left out in r²SCAN+U, and one of them might lower the mixture."]}, "run_times": {"this_property": ["r²SCAN+U single point, 13 runs (spin-polarised): from 14 s (11 atoms, 64 k-points) to 57 s (22 atoms, 32 k-points) on 4 vCPUs, summing to 6.6 min.", "r²SCAN+U single point, 6 runs (22 atoms, spin-polarised): from 11 s (36 k-points) to 18 s (32 k-points) on 16 vCPUs (AMD EPYC), summing to 84 s.", "UppASD, classical Heisenberg Monte Carlo temperature scan with the model's ground state and spin waves (4 spins and 16 couplings per cell, supercells of some thousands of spins): 64 s on 16 vCPUs (AMD EPYC).", "Together these used 66 vCPU-minutes."]}}